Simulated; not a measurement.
{"formula": "NaCr2RhO8", "space_group": "C2/m", "property": "Bader charges", "method": {"name": "r²SCAN, with Bader's analysis of the density", "program": "our DFT code", "known_error": "In our tests on over 100 crystals, our DFT code's and VASP's mean charges of an element differed by 0.01 e in the median, and by about 0.3 e at most, in perchlorates, where our DFT code's match a calculation with all the electrons."}, "notes": ["Sites are numbered by element in the order of the structure's list, and are given only where an element's atoms differ by 0.05 e or more.", "A Bader charge is not an oxidation state: in a salt it's usually smaller, and in an alloy it also counts how the atoms share the space.", "Our own script averages the atoms' charges, and gives any maximum of the density on a bond between two like atoms of a non-metal or metalloid to those atoms."], "caution": "The crystal's structure or ground state is in some doubt; see the notes after the results.", "values": {"mean_charges_e": {"Na": 0.91, "Cr": 2.18, "Rh": 1.64, "O": -0.86}, "charges_of_unlike_sites_e": {"O1": -0.82, "O2": -0.77, "O3": -0.93}, "mean_basin_volumes_Å3": {"Na": 8.6, "Cr": 7.4, "Rh": 11.1, "O": 15.4}}, "structure": {"cell": {"a": 8.412, "b": 5.505, "c": 6.837, "beta": 90.74}, "sites": [["Na", "2a", 0, 0, 0], ["Cr", "4i", 0.3619, 0, 0.724], ["Rh", "2c", 0, 0, 0.5], ["O", "4i", 0.2302, 0, 0.5447], ["O", "4i", 0.2794, 0, 0.9312], ["O", "8j", 0.0235, 0.2484, 0.2896]], "relaxed_in": "r²SCAN", "starting_structure": "a calculated one from the Open Quantum Materials Database"}, "ground_state": {"method": "r²SCAN", "program": "our DFT code", "energy_above_hull_meV_per_atom": 0, "magnetic_order": "none"}, "notes_on_the_results": {"notes": ["The remaining notes are on the crystal's structure and ground state.", "In our tests on compounds of Rh, Ir, Pd, Pt or Au with oxygen or a halogen, so narrow a gap in r²SCAN was typically 45 to 65% narrower than HSE06's, which may itself be too wide."]}, "run_times": {"this_property": ["Our DFT code, r²SCAN single point with Bader charges (12 atoms, 240 k-points): 13 s on 4 vCPUs (AMD EPYC)."]}}